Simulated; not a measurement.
{"series": "O replaced by S, on bare tetragonal SrTiO₃(001), SrO-ended", "what_changes": "the coverage", "about": "These values are gathered from the members' own records, and the series may have further members that aren't given here. A pair of members is compared in the methods that have both. The methods disagree on it if two put it in opposite orders, each by more than any stated margin, and it's otherwise too close to tell if one is within that margin. Signs are counted likewise. A percentage is null where the mean size is within the margin. Agreement between methods doesn't show that they're right.", "quantities": [{"quantity": "the mean energy of O(surface) + H₂S(g) → S(surface) + H₂O(g), in eV", "methods_and_checks": ["r²SCAN+rVV10, on the lowest structures that a search on learned potentials and DFT's relaxations found. A mean or a change counts from the starting surface. RPBE, rev-vdW-DF2 and HSE06 are single points on the r²SCAN+rVV10 structures and lattice, and of those only rev-vdW-DF2 has dispersion. The cell keeps the untreated lattice, so a modified layer can be strained. Energies have no zero-point, thermal or spin–orbit terms, and none is a barrier. These values haven't been checked against measurements."], "members": [{"member": "0.8 per nm², or 1/4 for each (1×1) cell of the unreconstructed face (a tetragonal cell, with twice the cubic one's area)", "note": "The added atoms lie on the surface, and break none of its back bonds.", "r²SCAN+rVV10": -1.36, "RPBE": -1.29, "rev-vdW-DF2": -1.22, "HSE06": -1.47}, {"member": "2.5 per nm², or 3/4 for each (1×1) cell of the unreconstructed face (a tetragonal cell, with twice the cubic one's area)", "note": "The added atoms lie on the surface, and break none of its back bonds.", "r²SCAN+rVV10": -1.12, "RPBE": -1.03, "rev-vdW-DF2": -1.0, "HSE06": -1.22}, {"member": "5.0 per nm², or 3/2 for each (1×1) cell of the unreconstructed face (a tetragonal cell, with twice the cubic one's area)", "note": "The added atoms lie on the surface, and break none of its back bonds.", "r²SCAN+rVV10": -0.75, "RPBE": -0.59, "rev-vdW-DF2": -0.66, "HSE06": -0.82}, {"member": "7.4 per nm², or 9/4 for each (1×1) cell of the unreconstructed face (a tetragonal cell, with twice the cubic one's area)", "note": "Back bonds broken in the cell, besides those of the atoms that were exchanged: 3. Added atoms that lie beneath a neighbour: 3. Atoms other than H, N, O, S and halogens that lie over 1.2 Å from the starting places that they best match: 1 Sr (up to 1.6 Å; 1 lifted by over 1.5 Å, and at most 1.6).", "r²SCAN+rVV10": -0.24, "RPBE": -0.13, "rev-vdW-DF2": -0.2, "HSE06": -0.31}, {"member": "9.9 per nm², or 3 for each (1×1) cell of the unreconstructed face (a tetragonal cell, with twice the cubic one's area)", "note": "Back bonds broken in the cell, besides those of the atoms that were exchanged: 0. Added atoms that lie beneath a neighbour: 4. Its own record lists a doubt.", "r²SCAN+rVV10": 0.17, "RPBE": 0.14, "rev-vdW-DF2": 0.15, "HSE06": 0.08}, {"member": "14.9 per nm², or 9/2 for each (1×1) cell of the unreconstructed face (a tetragonal cell, with twice the cubic one's area)", "note": "Back bonds broken in the cell, besides those of the atoms that were exchanged: 18. Added atoms that lie beneath a neighbour: 13. Atoms other than H, N, O, S and halogens that lie over 1.2 Å from the starting places that they best match: 7 Sr (up to 3.8 Å; 5 lifted by over 1.5 Å, and at most 3.8) and 3 Ti (up to 1.5 Å; 1 lifted by over 1.5 Å, and at most 1.5). With so many moved, another matching of the atoms could give far fewer broken and new bonds. Its own record lists a doubt.", "r²SCAN+rVV10": 0.37, "RPBE": 0.23, "rev-vdW-DF2": 0.34, "HSE06": 0.24}], "agreement": {"margin": 0.03, "all methods": {"on_each_member's_sign": {"agree": 6, "disagree": 0}, "on_each_pair's_order": {"agree": 15, "disagree": 0}}, "RPBE against r²SCAN+rVV10": {"on_each_member's_sign": {"agree": 6, "disagree": 0}, "on_each_pair's_order": {"agree": 15, "disagree": 0}, "mean_difference": 0.0433, "mean_absolute_difference_as_percent_of_the_mean_size": 15.0, "mean_absolute_difference_in_changes_between_members_as_percent_of_their_mean_size": 14.9}, "rev-vdW-DF2 against r²SCAN+rVV10": {"on_each_member's_sign": {"agree": 6, "disagree": 0}, "on_each_pair's_order": {"agree": 15, "disagree": 0}, "mean_difference": 0.0567, "mean_absolute_difference_as_percent_of_the_mean_size": 11.0, "mean_absolute_difference_in_changes_between_members_as_percent_of_their_mean_size": 10.1}, "HSE06 against r²SCAN+rVV10": {"on_each_member's_sign": {"agree": 6, "disagree": 0}, "on_each_pair's_order": {"agree": 15, "disagree": 0}, "mean_difference": -0.095, "mean_absolute_difference_as_percent_of_the_mean_size": 14.2, "mean_absolute_difference_in_changes_between_members_as_percent_of_their_mean_size": 3.3}}}, {"quantity": "the rise of the vacuum level over the slab's inside, in eV", "methods_and_checks": [{"for": ["0.8 per nm², or 1/4 for each (1×1) cell of the unreconstructed face (a tetragonal cell, with twice the cubic one's area)", "2.5 per nm², or 3/4 for each (1×1) cell of the unreconstructed face (a tetragonal cell, with twice the cubic one's area)", "5.0 per nm², or 3/2 for each (1×1) cell of the unreconstructed face (a tetragonal cell, with twice the cubic one's area)"], "about": "r²SCAN+rVV10, on the lowest structures that a search on learned potentials and DFT's relaxations found. A mean or a change counts from the starting surface. RPBE, rev-vdW-DF2 and HSE06 are single points on the r²SCAN+rVV10 structures and lattice, and of those only rev-vdW-DF2 has dispersion. The cell keeps the untreated lattice, so a modified layer can be strained. Energies have no zero-point, thermal or spin–orbit terms, and none is a barrier. These values haven't been checked against measurements."}, {"for": ["7.4 per nm², or 9/4 for each (1×1) cell of the unreconstructed face (a tetragonal cell, with twice the cubic one's area)", "9.9 per nm², or 3 for each (1×1) cell of the unreconstructed face (a tetragonal cell, with twice the cubic one's area)", "14.9 per nm², or 9/2 for each (1×1) cell of the unreconstructed face (a tetragonal cell, with twice the cubic one's area)"], "about": "r²SCAN+rVV10, on the lowest structures that a search on learned potentials and DFT's relaxations found. A mean or a change counts from the starting surface. RPBE, rev-vdW-DF2 and HSE06 are single points on the r²SCAN+rVV10 structures and lattice, and of those only rev-vdW-DF2 has dispersion. The cell keeps the untreated lattice, so a modified layer can be strained. Energies have no zero-point, thermal or spin–orbit terms, and none is a barrier. These values haven't been checked against measurements. A rebuilt layer's shift of levels depends on the structure that its search ended in, which all the methods share. In 76 such layers a second search moved it by a mean 22% (0.24 eV) in r²SCAN+rVV10, and by up to 2 eV, with a change of sign. It moved 78 plain overlayers' shifts by a mean 4%, and seven of those by 0.05 to 0.5 eV."}], "members": [{"member": "0.8 per nm², or 1/4 for each (1×1) cell of the unreconstructed face (a tetragonal cell, with twice the cubic one's area)", "r²SCAN+rVV10": 0.72, "RPBE": 0.69, "rev-vdW-DF2": 0.68, "HSE06": 0.73}, {"member": "2.5 per nm², or 3/4 for each (1×1) cell of the unreconstructed face (a tetragonal cell, with twice the cubic one's area)", "r²SCAN+rVV10": 1.89, "RPBE": 1.81, "rev-vdW-DF2": 1.77, "HSE06": 1.91}, {"member": "5.0 per nm², or 3/2 for each (1×1) cell of the unreconstructed face (a tetragonal cell, with twice the cubic one's area)", "r²SCAN+rVV10": 2.8, "RPBE": 2.69, "rev-vdW-DF2": 2.6, "HSE06": 2.85}, {"member": "7.4 per nm², or 9/4 for each (1×1) cell of the unreconstructed face (a tetragonal cell, with twice the cubic one's area)", "r²SCAN+rVV10": 2.94, "RPBE": 2.81, "rev-vdW-DF2": 2.7, "HSE06": 3.01}, {"member": "9.9 per nm², or 3 for each (1×1) cell of the unreconstructed face (a tetragonal cell, with twice the cubic one's area)", "note": "Its own record lists a doubt.", "r²SCAN+rVV10": 3.29, "RPBE": 3.16, "rev-vdW-DF2": 3.04, "HSE06": 3.36}, {"member": "14.9 per nm², or 9/2 for each (1×1) cell of the unreconstructed face (a tetragonal cell, with twice the cubic one's area)", "note": "Its own record lists a doubt.", "r²SCAN+rVV10": 2.7, "RPBE": 2.58, "rev-vdW-DF2": 2.46, "HSE06": 2.81}], "agreement": {"margin": 0.03, "all methods": {"on_each_member's_sign": {"agree": 6, "disagree": 0}, "on_each_pair's_order": {"agree": 15, "disagree": 0}}, "RPBE against r²SCAN+rVV10": {"on_each_member's_sign": {"agree": 6, "disagree": 0}, "on_each_pair's_order": {"agree": 15, "disagree": 0}, "mean_difference": -0.1, "mean_absolute_difference_as_percent_of_the_mean_size": 4.2, "mean_absolute_difference_in_changes_between_members_as_percent_of_their_mean_size": 4.1}, "rev-vdW-DF2 against r²SCAN+rVV10": {"on_each_member's_sign": {"agree": 6, "disagree": 0}, "on_each_pair's_order": {"agree": 15, "disagree": 0}, "mean_difference": -0.182, "mean_absolute_difference_as_percent_of_the_mean_size": 7.6, "mean_absolute_difference_in_changes_between_members_as_percent_of_their_mean_size": 9.0}, "HSE06 against r²SCAN+rVV10": {"on_each_member's_sign": {"agree": 6, "disagree": 0}, "on_each_pair's_order": {"agree": 15, "disagree": 0}, "mean_difference": 0.055, "mean_absolute_difference_as_percent_of_the_mean_size": 2.3, "mean_absolute_difference_in_changes_between_members_as_percent_of_their_mean_size": 4.2}}}, {"quantity": "the mean energy of O(surface) + H₂S(g) → S(surface) + H₂O(g), with the RPA, in eV", "methods_and_checks": ["r²SCAN+rVV10, as for the other mean energy. The RPA is exact exchange and the random-phase approximation's correlation on PBEsol's orbitals, in the DFT code, as single points without spin on the r²SCAN+rVV10 structures, and rSE adds renormalised single excitations. The slabs have one shifted k-point, or 2×2 where that needed a large correction, and 10 Å or more of vacuum, and the response a cutoff of 200 eV, with the DFT code's own corrections for the mesh and that cutoff. A 2×2 mesh moved three such energies by at most 2%, and six with large corrections by 1 to 22% (about 0.02 eV at most). 400 eV moved three on Si(100) by about 1%. These values haven't been checked against measurements."], "members": [{"member": "0.8 per nm², or 1/4 for each (1×1) cell of the unreconstructed face (a tetragonal cell, with twice the cubic one's area)", "note": "rSE may overbind on a metal with an empty d shell: against 13 measured adsorptions on TiO₂ it did so by a mean 29% (0.23 eV), where the plain RPA erred by 8%.", "r²SCAN+rVV10": -1.36, "RPA": -1.36, "RPA+rSE": -1.04}, {"member": "2.5 per nm², or 3/4 for each (1×1) cell of the unreconstructed face (a tetragonal cell, with twice the cubic one's area)", "note": "rSE may overbind on a metal with an empty d shell: against 13 measured adsorptions on TiO₂ it did so by a mean 29% (0.23 eV), where the plain RPA erred by 8%.", "r²SCAN+rVV10": -1.12, "RPA": -1.14, "RPA+rSE": -0.85}, {"member": "5.0 per nm², or 3/2 for each (1×1) cell of the unreconstructed face (a tetragonal cell, with twice the cubic one's area)", "note": "rSE may overbind on a metal with an empty d shell: against 13 measured adsorptions on TiO₂ it did so by a mean 29% (0.23 eV), where the plain RPA erred by 8%.", "r²SCAN+rVV10": -0.75, "RPA": -0.76, "RPA+rSE": -0.61}, {"member": "7.4 per nm², or 9/4 for each (1×1) cell of the unreconstructed face (a tetragonal cell, with twice the cubic one's area)", "note": "rSE may overbind on a metal with an empty d shell: against 13 measured adsorptions on TiO₂ it did so by a mean 29% (0.23 eV), where the plain RPA erred by 8%.", "r²SCAN+rVV10": -0.24, "RPA": -0.27, "RPA+rSE": -0.12}, {"member": "9.9 per nm², or 3 for each (1×1) cell of the unreconstructed face (a tetragonal cell, with twice the cubic one's area)", "note": "rSE may overbind on a metal with an empty d shell: against 13 measured adsorptions on TiO₂ it did so by a mean 29% (0.23 eV), where the plain RPA erred by 8%. Its own record lists a doubt.", "r²SCAN+rVV10": 0.17, "RPA": 0.12, "RPA+rSE": 0.21}, {"member": "14.9 per nm², or 9/2 for each (1×1) cell of the unreconstructed face (a tetragonal cell, with twice the cubic one's area)", "note": "rSE may overbind on a metal with an empty d shell: against 13 measured adsorptions on TiO₂ it did so by a mean 29% (0.23 eV), where the plain RPA erred by 8%. Its own record lists a doubt.", "r²SCAN+rVV10": 0.37, "RPA": 0.33, "RPA+rSE": 0.53}], "agreement": {"margin": 0.03, "all methods": {"on_each_member's_sign": {"agree": 6, "disagree": 0}, "on_each_pair's_order": {"agree": 15, "disagree": 0}}, "RPA against r²SCAN+rVV10": {"on_each_member's_sign": {"agree": 6, "disagree": 0}, "on_each_pair's_order": {"agree": 15, "disagree": 0}, "mean_difference": -0.025, "mean_absolute_difference_as_percent_of_the_mean_size": 3.7, "mean_absolute_difference_in_changes_between_members_as_percent_of_their_mean_size": 2.7}, "RPA+rSE against r²SCAN+rVV10": {"on_each_member's_sign": {"agree": 6, "disagree": 0}, "on_each_pair's_order": {"agree": 15, "disagree": 0}, "mean_difference": 0.175, "mean_absolute_difference_as_percent_of_the_mean_size": 26.2, "mean_absolute_difference_in_changes_between_members_as_percent_of_their_mean_size": 14.4}}}]}